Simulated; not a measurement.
{"formula": "Bi4Ti3O12", "space_group": "Pc", "property": "point defect", "of": {"defect": "Ti on Bi's site", "site": ["Bi", "2a", 0.4459, 0.2464, 0.7437]}, "method": {"name": "HSE06 supercell at one k-point, with the atoms held where r²SCAN left them after a search in PBEsol, and corrected for its size", "program": "VASP 6.6.1, with our DFT code for the band gap and the permittivities, and pydefect 0.10.1 for the correction", "known_error": "This sort of defect wasn't checked systematically, but donors' levels deeper than 0.1 eV were 0.3 eV from measured ones on average, and anion vacancies' 0.5 eV."}, "notes": ["Where Ti has a partly filled d or f shell, its levels are less sure, since its structures and spins come from semilocal functionals, and a hybrid too can misplace such a shell.", "Only the nearest neighbours are listed, so longer bonds may be left out.", "In such a compound of Bi and Ti, HSE06's gap may be too wide as well as too narrow, and the levels' depths err with it.", "The remaining notes are on the crystal's structure and ground state.", "With spin–orbit coupling a gap in r²SCAN is usually too narrow, so it needn't be nearer the real one than the gap without."], "caution": "The crystal's structure or ground state is in some doubt; see the notes after the results.", "values": {"host_band_gap_eV": 3.83, "stable_charges": [1, 0], "transition_levels": [{"charges": "+1/0", "above_valence_band_eV": 2.64, "below_conduction_band_eV": 1.19}]}, "structure": {"cell": {"a": 16.789, "b": 5.41, "c": 5.464, "beta": 99.33}, "sites": [["Bi", "2a", 0, 0.227, 0], ["Bi", "2a", 0.154, 0.2712, 0.5815], ["Bi", "2a", 0.4459, 0.2464, 0.7437], ["Bi", "2a", 0.7114, 0.25, 0.8803], ["Ti", "2a", 0.3225, 0.2508, 0.2317], ["Ti", "2a", 0.5814, 0.2524, 0.3573], ["Ti", "2a", 0.8346, 0.252, 0.49], ["O", "2a", 0.0782, 0.4896, 0.8176], ["O", "2a", 0.0784, 0.01, 0.3177], ["O", "2a", 0.2183, 0.3041, 0.1861], ["O", "2a", 0.3347, 0.0352, 0.5378], ["O", "2a", 0.3584, 0.4838, 1.0006], ["O", "2a", 0.4656, 0.1856, 0.348], ["O", "2a", 0.5661, 0.4633, 0.6677], ["O", "2a", 0.6004, 0.0267, 0.1244], ["O", "2a", 0.6983, 0.3229, 0.4671], ["O", "2a", 0.8001, 0.0282, 0.2177], ["O", "2a", 0.8276, 0.4515, 0.8026], ["O", "2a", 0.9397, 0.191, 0.5527]], "relaxed_in": "r²SCAN", "starting_structure": "a calculated one from the Materials Project"}, "ground_state": {"method": "r²SCAN", "program": "our DFT code", "energy_above_hull_meV_per_atom": 0, "magnetic_order": "none"}, "notes_on_the_results": {"notes": ["Charges from +1 to −1 were calculated, in a supercell of 152 atoms whose images lie 10.9 Å apart. There, at one mean-value k-point, away from Γ, VASP relaxed 13 defect structures with PBEsol, and then, with r²SCAN, the best at each charge that the defect held. A relaxation stops, often at its first step in the second functional, once it is predicted to gain under 4 meV more in the first or 8 meV in the second, and that gain is counted. One that runs out of steps may have up to 50 meV left. The size correction (after Kumagai and Oba) uses a static permittivity of 51 to 102 by axis. Of three sites it is on the one that is lowest at a charge of +1, by 0.25 and 0.25 eV in PBEsol. Its other charges were started only there, and on another site its levels may differ. Of the four sites that Bi has, only three were calculated.", "VASP then ran HSE06 on three of the defect's structures and on the perfect cell, with the atoms held. Those are the states that were stable in r²SCAN or might become so, with any other spin that lay lowest in PBEsol but that neither of the two could hold, and the hybrid hasn't tested any other charge. The valence-band top is the perfect cell's highest level, moved by r²SCAN's step from its k-point to the true top, and the gap of 3.8 eV is HSE06's by our DFT code. These values leave out spin–orbit coupling, which narrows the ground state's gap by 0.13 eV.", "As the Fermi level rises through the gap, the defect's charge goes from +1 to 0. (+1/0) lies 2.64 eV above the valence-band top and 1.19 eV below the conduction-band bottom. No negative state was found to be stable in the gap.", "Counting from the valence-band top, the study from r²SCAN's energies, in the same gap, has (+1/0) at 2.95 eV; (0/−1) at 3.69 eV.", "At a charge of +1, it has 6 O at 1.91 to 2.16 Å, where Bi had 6 O at 2.26 to 2.54 Å, and lies 0.3 Å off the site. At a charge of 0, with one unpaired electron and 92% of the atoms' spin on one Ti, it has 6 O at 2.03 to 2.26 Å, where Bi had 6 O at 2.26 to 2.54 Å, and lies 0.3 Å off the site.", "The remaining notes are on the crystal's structure and ground state.", "The ground state's band edges weren't searched for again with spin–orbit coupling, so its gap with that may be too wide.", "Without spin–orbit coupling, a wide gap in r²SCAN of an oxide of Bi is typically within about 10% of the measured edge of absorption."]}, "run_times": {"this_property": ["Our DFT code, r²SCAN single point (38 atoms, 24 k-points): 41 s on 4 vCPUs (AMD EPYC).", "Our DFT code, HSE06 single point with band energies (38 atoms, 30 k-points, bands at 4 k-points): 5.2 min on 32 vCPUs (AMD EPYC).", "Our DFT code, r²SCAN single point with band energies (38 atoms, 50 k-points, bands at 4 k-points): 23 s on 16 vCPUs (AMD EPYC).", "Our DFT code, r²SCAN DFPT Γ-point phonons, permittivity and Born charges with their ground state (38 atoms, 40 k-points, further k-points of its own for the field's response): 6.8 min on 16 vCPUs (AMD EPYC).", "Our DFT code, r²SCAN DFPT Γ-point phonons with their ground state (38 atoms, 120 k-points): 25 min on 16 vCPUs (AMD EPYC).", "pydefect, finite-size charge corrections, 15 runs: 2 to 4 s each on 4 vCPUs, summing to 45 s.", "Its runs, timed or not, include those on the perfect crystal, and the semilocal search for the defect's structures."]}}